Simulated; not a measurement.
{"formula": "PdS", "space_group": "P4_2/m", "property": "point defect", "of": {"defect": "P on S's site"}, "method": {"name": "r²SCAN supercell at one k-point, searched from several starting structures in PBEsol, corrected for its size, and set against HSE06's band edges", "program": "VASP 6.6.1, with our DFT code for the band edges and the permittivity, and pydefect 0.10.1 for the correction", "known_error": "Twenty-four acceptors' levels were 0.26 eV from measured ones on average, and mostly too deep; formation energies were 0.5 eV off for Schottky and Frenkel pairs, nearly all in halides, and a like calculation of neutral oxygen vacancies was 0.8 eV off."}, "caution": "Some of these results are doubtful; see the notes after them.", "values": {"host_band_gap_eV": 0.85, "stable_charges": [1, 0, -1], "transition_levels": [{"charges": "+1/0", "above_valence_band_eV": 0.67, "below_conduction_band_eV": 0.18}, {"charges": "0/-1", "above_valence_band_eV": 0.79, "below_conduction_band_eV": 0.06}], "formation_energy_with_fermi_level_at_valence_band_top_eV": {"+1": 0.42, "0": 1.09, "-1": 1.87}, "formation_energy_with_fermi_level_in_mid_gap_eV": 0.85, "growth_for_these_energies": {"favours_the_defect": "most", "chemical_potentials_from_elements_at_0_K_eV": {"P": -0.6, "S": -0.46}, "in_equilibrium_with": ["solid Pd₃P from the Materials Project", "solid PdPS from the Materials Project"]}, "unpaired_electrons": {"+1": 0, "0": 1, "-1": 0}}, "structure": {"cell": {"a": 6.474, "c": 6.636}, "sites": [["Pd", "2c", 0, 0.5, 0], ["Pd", "2e", 0, 0, 0.25], ["Pd", "4j", 0.4681, 0.2573, 0], ["S", "8k", 0.193, 0.3079, 0.2287]], "relaxed_in": "r²SCAN", "starting_structure": "a measured one from the Crystallography Open Database"}, "ground_state": {"method": "r²SCAN", "program": "our DFT code", "energy_above_hull_meV_per_atom": 0, "magnetic_order": "none"}, "notes_on_the_results": {"notes": ["Charges from +1 to −1 were calculated, in a supercell of 64 atoms whose images lie 11.3 Å apart. There, at one mean-value k-point, away from Γ, VASP relaxed seven defect structures with PBEsol, and then, with r²SCAN, the best at each charge that the defect held. A relaxation stops, often at its first step in the second functional, once it is predicted to gain under 4 meV more in the first or 8 meV in the second, and that gain is counted. One that runs out of steps may have up to 50 meV left. The size correction (after Kumagai and Oba) uses a static permittivity of 18 to 20 by axis, from our DFT code's perturbation theory with r²SCAN. That functional gives this crystal a direct gap of only 0.29 eV, so the permittivity is a rough one, from a coarse k-mesh that avoids the points of high symmetry.", "Aligned by the mean electrostatic potential, HSE06's valence-band top lies 0.56 eV below r²SCAN's, and its conduction-band bottom 0.14 eV above r²SCAN's, whose gap is 0.15 eV with the supercell's settings. Unless it is said below, a deep level stays put while those edges move, so its depth changes by that edge's shift.", "At a charge of −1, it has 4 Pd at 2.30 to 2.33 Å, where S had 4 Pd at 2.33 to 2.36 Å. At a charge of 0, with one unpaired electron and 48% of the atoms' spin on two Pd, one P and one S, it has 4 Pd at 2.28 to 2.34 Å, where S had 4 Pd at 2.33 to 2.36 Å. At a charge of +1, it has 4 Pd at 2.26 to 2.36 Å, where S had 4 Pd at 2.33 to 2.36 Å.", "Not every starting structure settled in the search for a distortion that traps an electron at a charge of +1, so a lower state at a charge of 0 may have been missed.", "The level (0/−1) lies inside r²SCAN's own conduction band, and would leave the gap if it moved with that edge to HSE06's. The level (0/−1) lies so near the conduction-band bottom that the charge −1 may not be stable. The charge 0 is stable by only 0.06 eV, which is within this method's error, so it may not be stable at all. Only the nearest neighbours are listed, so longer bonds may be left out.", "The remaining notes are on the crystal's structure and ground state.", "In r²SCAN, a gap as narrow as this crystal's is often half the real one, or less."]}, "run_times": {"this_property": ["Our DFT code, r²SCAN single point (16 atoms, 36 k-points): 7 s on 4 vCPUs (Intel Xeon 6975P-C).", "Our DFT code, HSE06 single point with band energies (16 atoms, 54 k-points, bands at 4 k-points): 82 s on 16 vCPUs (AMD EPYC).", "Our DFT code, HSE06 single point (16 atoms, 54 k-points): 77 s on 16 vCPUs (Intel Xeon).", "Our DFT code, r²SCAN single point with band energies (16 atoms, 5×5×5 k-mesh, bands at 4 k-points): 16 s on 4 vCPUs (Intel Xeon Platinum 8488C).", "Our DFT code, r²SCAN DFPT permittivity and Born charges with their ground state (16 atoms, 32 k-points): 11 min on 4 vCPUs (Intel Xeon Platinum 8488C).", "Our DFT code, r²SCAN DFPT Γ-point phonons with their ground state (16 atoms, 32 k-points): 68 min on 4 vCPUs (Intel Xeon Platinum 8259CL).", "pydefect, finite-size charge corrections, 6 runs: 2 s each on 4 vCPUs (Intel Xeon), summing to 12 s.", "Its runs, timed or not, include those on the perfect crystal, and any on an element, but not those behind its hull of competing phases."]}}